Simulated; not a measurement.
{"formula": "YRu4P12", "space_group": "Im-3", "property": "surface energy and work function", "of": {"face": "(1 1 0)", "terminations": ["half a plane of P, with 2 P at 0.41 Å beneath it as cut", "half a plane of P, with 2 P at 0.81 Å beneath it as cut"]}, "method": {"name": "r²SCAN on a slab", "program": "dft", "known_error": "In our r²SCAN tests, work functions were 0.2 eV too low on average and up to 0.7 (37 faces of 16 crystals), and five elements' mean surface energies within 21% of measurement; compounds' are untested."}, "notes": ["The surface stress is rough: in our test on one face of a metal, it went from 0.8 to 1.9 N/m with the mesh and the thickness.", "The cut leaves half of one plane on each side, and a face that ends in a whole plane can have very different values.", "The cut breaks 10.9 Ru–P (2.35 Å), 7.6 Y–P (3.10 Å) and 2.2 P–P (2.30 Å) bonds per nm², for the two new faces together.", "The slab's two sides differ, so its energy and stress are their means, and any pair of numbers is in the order of the terminations.", "The slab is bare and stoichiometric. A learned potential (PET-OMat) chose its cut and starting positions, from which r²SCAN relaxed it, with its middle held. A reconstruction may have been missed, and no other thickness was tried."], "values": {"mean_surface_energy_J_per_m2": 1.62, "work_function_eV": [4.64, 4.87], "mean_tensile_surface_stress_averaged_over_directions_N_per_m": 0.4, "outer_atoms_move_out_from_slab_middle_A": [{"P": -0.24}, {"P": -0.1}]}, "structure": {"cell": {"a": 8.051}, "sites": [["Y", "2a", 0, 0, 0], ["Ru", "8c", 0.25, 0.25, 0.25], ["P", "24g", 0, 0.1426, 0.357]], "relaxed_in": "r²SCAN", "starting_structure": "a calculated one from the Materials Cloud three-dimensional crystals database, as copied in the data set Massive Atomic Diversity", "slab": {"atoms": 68, "thickness_A": 11.4, "surface_cell": {"a": 6.97, "b": 13.35, "gamma": 100.0}}}, "ground_state": {"method": "r²SCAN", "program": "dft", "energy_above_hull_meV_per_atom": 50, "magnetic_order": "none"}, "notes_on_the_results": {"notes": ["Relaxing forms new P–P bonds of 2.37 Å in place of severed ones.", "Another cut of this face gives 1.56 J/m², as the mean of its two sides."]}, "run_times": {"this_property": ["The learned potential PET-OMat, first guess at the structure, which DFT may not use (17 atoms): 8 s on 4 vCPUs (Intel Xeon).", "The learned potential PET-OMat, screening and relaxations of candidate slabs, 4 runs: from 63 s (at most 112 atoms, 1 face) to 3.3 min (at most 112 atoms, 7 faces) on 16 vCPUs, summing to 8.9 min.", "r²SCAN relaxation in a fixed cell, 5 runs (cell with vacuum): from 44 s (51 atoms, 25 k-points, 6 steps) to 3.8 min (68 atoms, 24 k-points, 9 steps) on 16 vCPUs (AMD EPYC), summing to 11 min.", "r²SCAN single point, 9 runs: from 38 s (17 atoms, 768 k-points) to 2.7 min (68 atoms, 40 k-points, cell with vacuum) on 16 vCPUs (AMD EPYC), summing to 14 min.", "Together these used 9.0 vCPU-hours.", "These runs were for 5 cuts of its faces together."]}}